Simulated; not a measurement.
{"formula": "Mg14ZrSn", "space_group": "Amm2", "property": "orbital make-up of the electronic states", "method": {"name": "r²SCAN, with Löwdin's projections of the states", "program": "our DFT code", "known_error": "In our tests on 61 crystals, our DFT code and VASP agreed within 0.05 eV on a centre and 1 point on a share nine times in ten, but another choice of orbitals often changes a share by 10 to 60% of itself, and typically moves a centre by 0.1 eV, or by 0.3 for an early metal's d and 0.7 for a metal's p."}, "notes": ["Our DFT code projects the states on free atoms' orbitals, made orthogonal by Löwdin's method, and our own script averages over energy, so counts and shares are approximate.", "A shell's centre is the mean energy of the middle 80% of its filled states, over all its element's atoms, and its marks are the means around their 10% and 90% points. Its count includes its share of the bonds, so a formally empty shell has one too.", "Energies are from the Fermi level, and states are counted down to −17 eV. A shell may have gaps between its marks, so its centre is a mean and needn't be a level. Weight in a distant band can pull a mark far out, and the centre too.", "Densities of states are of both spins, and are converged to about 5%, except beside narrow peaks and in dips. Those at the Fermi level are averaged over about 0.1 eV, so beside a steep edge they take in its tail.", "These states are calculated without spin–orbit coupling, which would split Sn 5p."], "caution": "Some of these results are doubtful; see the notes after them.", "values": {"filled_shells": {"Zr 4d": {"electrons_per_atom": 3.8, "centre_eV": -1.35, "lower_mark_eV": -3.5, "upper_mark_eV": -0.2}, "Sn 5s": {"electrons_per_atom": 1.7, "centre_eV": -7.76, "lower_mark_eV": -8.7, "upper_mark_eV": -3.5}, "Sn 5p": {"electrons_per_atom": 3.9, "centre_eV": -3.01, "lower_mark_eV": -5.1, "upper_mark_eV": -1.1}}, "states_at_the_fermi_level_per_eV_per_atom": 0.44, "mean_states_per_eV_per_atom_in_ranges_from_the_fermi_level": {"−1.5 to 0 eV": 0.43, "−0.3 to 0 eV": 0.46, "0 to 0.3 eV": 0.46, "0 to 1.5 eV": 0.48}, "shares_at_the_fermi_level_percent": {"Zr 4d": 23, "Sn 5p": 4, "the rest": 72}, "states_at_the_fermi_level_per_eV_per_atom_of_its_element": {"Zr 4d": 1.63, "Sn 5s": 0.033, "Sn 5p": 0.26}}, "structure": {"cell": {"a": 10.335, "b": 6.223, "c": 11.123}, "sites": [["Mg", "2a", 0, 0, 0], ["Mg", "2a", 0, 0, 0.5004], ["Mg", "4c", 0.2488, 0, 0.1612], ["Mg", "4c", 0.2515, 0, 0.6632], ["Mg", "4d", 0, 0.2509, 0.2499], ["Mg", "4e", 0.5, 0.2475, 0.2503], ["Mg", "8f", 0.2489, 0.2455, 0.9131], ["Zr", "2b", 0.5, 0, 1.0013], ["Sn", "2b", 0.5, 0, 0.4982]], "relaxed_in": "r²SCAN", "starting_structure": "a calculated one from the Alexandria database"}, "ground_state": {"method": "r²SCAN", "program": "our DFT code", "energy_above_hull_meV_per_atom": 55, "magnetic_order": "none"}, "notes_on_the_results": {"notes": ["Within 1.5 eV of the Fermi level the density of states, per eV and atom and averaged over about 0.1 eV, is highest (0.52) at +1.30 eV. Within 1.5 eV of the Fermi level it is lowest (0.34) at −0.75 eV.", "The rest of the states lies in shells that aren't named, such as most elements' outer s, or in no orbital, as between the atoms. At the Fermi level it is so large that the named shells are a poor description. Most metals' empty p shells aren't projected on, so their neighbours' counts and shares take in part of that weight.", "The remaining notes are on the crystal's structure and ground state.", "Learned potentials relaxed some other structures of this formula and put them higher, and DFT didn't calculate them, so one may still be lower."]}, "run_times": {"this_property": ["Our DFT code, r²SCAN single point with density of states (16 atoms, 196 k-points, 1,008-point k-mesh for the density of states): 2.5 min on 16 vCPUs (Intel Xeon)."]}}